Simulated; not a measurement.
{"step": "cyclo[CH(SiH3)CHCHCHCH]* → cyclo[CH(SiH2)CHCHCHCH]* + H*", "face": "ScSi(010)", "about": "Part of a network of reactions for the thermal atomic layer deposition of ScSi on itself. The slab was cut from the crystal at rev-vdW-DF2's lattice (a = 3.975, b = 9.870, c = 3.658 Å), and is 7.6 Å thick, with its lowest 50% of atoms held and Sc and Si outermost. In rev-vdW-DF2 it had the lowest surface energy of 26 endings of 9 low-index faces that aren't polar, each in its smallest cell, at chemical potentials midway between those of the film's equilibria with its two neighbouring solids. In rev-vdW-DF2's tests of this slab with Cl, CO and an adatom, a finer k-mesh than the energies' moved an energy of adsorption by up to 0.01 eV (0.6%), a wider cell (where the site was the same) by 0.007 eV (0.3%), and more held layers by 0.02 eV (1.1%), where the percentages are of those energies' mean size. Its low work function can bring the program's warning of density in the vacuum, but 7.5 Å more vacuum moved the energies of HN(CH₃)₂, CH₃ and Br by at most 0.001 eV (0.1% of their binding).", "method": "Plane-wave PAW DFT in our DFT code. rev-vdW-DF2 made the structures and vibrations, from starts that learned potentials proposed, and r²SCAN+rVV10, optB88-vdW and RPBE are single points on those structures. optB88-vdW is close kin to rev-vdW-DF2, so their agreement shows little, and RPBE has no dispersion, so it binds large fragments too weakly. A star marks what is adsorbed. Each fragment is alone in its cell on a clean face, where a film that grows is crowded and rough. Energies are electronic, with no zero-point energy unless they say so. The slab is Sc32Si32, with its lowest 32 atoms held, in a cell of 1.16 nm² by 25 Å, with a dipole correction. Its k-mesh is 2×2 shifted for structures and 3×3 for energies, which are extrapolated from a Gaussian smearing of 0.2 eV. Each energy had a search for lower electronic states. rev-vdW-DF2's also tested for a magnet, and the other methods have spin only where it found one. Wavenumbers are with the slab held still, so by the reduced mass the stretch of a bond to one of its atoms is too low, by up to about half where that atom is much the lighter. Reactants and products are each at their lowest found, and apart, from runs that aren't among those timed here. For a metal complex that any cycle doses, a whole silane, H2, O2, O3 and N2O, that is only among the forms in which it lands from the gas. Free molecules and solids were relaxed in rev-vdW-DF2 too, in cells and meshes of their own, and each method has one cutoff for them and the slab. Atoms count as bonded within 1.22 times the sum of their covalent radii plus 0.1 Å, and hollows of different stacking aren't told apart.", "search": "The learned potential PET-MAD began 18 scans and 40 guesses with the bonds half made, and refined the lowest, which it also tried at 24 other places. Another learned potential climbed from 32 copies of the lowest tops. DFT tried 3 of the lowest paths, and a lower one may exist. Moves between sites and conformers are taken to be faster than the step. One calculator jumped between all these structures, which is the likely cause of any warning on its trajectory's energy.", "known_errors": ["Against 15 barriers of small molecules on Ru, Rh, Ir and NiAl, derived from measurements (three are those of functionals that match molecular beams, one of them RPBE), the mean absolute error was 0.41 eV (46% of the mean size) in rev-vdW-DF2, 0.50 (55%) in r²SCAN+rVV10, 0.35 (39%) in optB88-vdW and 0.16 (18%) in RPBE. On average rev-vdW-DF2 put the 7 from the gas 0.56 eV (77%) too low, the 5 splittings on the surface 0.29 eV (31%) too low and the 3 recombinations 0.28 eV (22%) too high. In rev-vdW-DF2, 29 differences between them of over 0.2 eV (0.87 on average) were 58% off, and 86% had the right sign. So rev-vdW-DF2 missed our pass mark (0.2 eV and 25%, with differences under 50% off and 85% right in sign). RPBE met it. Trends between faces are barely tested. No measured case had a halogen, a precursor or a large ligand, or was on Mo or a silicide.", "A random 162 steps were searched again on PET-MAD alone, about three times as hard and from another seed. In rev-vdW-DF2 its top was over 0.1 eV lower (about 14% of a typical barrier) in 24, and that much higher in 11. Only 10 of the lower ones were converged saddles that lead to the products, and those were at most 0.5 eV lower.", "As a test of the program alone, VASP made r²SCAN+rVV10 single points on the same structures for 1099 steps of smaller fragments without spin. Its barriers differed from our DFT code's by a mean 0.004 eV (0.6% of their mean size), and by at most 0.03."], "outcome": "The top is a saddle that was converged on DFT's forces, with a negative curvature along its mode. DFT relaxations from its two sides gave the structures before and after it. Those could stop at 0.05 eV/Å, so either may be a shelf and no true minimum.", "top_above_the_reactants_eV": {"rev-vdW-DF2": 0.31, "r²SCAN+rVV10": 0.36, "optB88-vdW": 0.29, "RPBE": 0.3, "range": "0.07 eV, 22% of their mean size (0.07 eV without RPBE)"}, "top_above_the_free_molecule_eV": {"rev-vdW-DF2": -1.86, "r²SCAN+rVV10": -1.93, "optB88-vdW": -1.95, "RPBE": -0.59, "range": "1.36 eV, 86% of their mean size (0.09 eV without RPBE)", "signs": "agree"}, "reaction_energy_eV": {"rev-vdW-DF2": -0.13, "r²SCAN+rVV10": -0.12, "optB88-vdW": -0.18, "RPBE": -0.2, "range": "0.08 eV, 51% of their mean size (0.06 eV without RPBE)", "signs": "agree"}, "rates": {"about": "By transition-state theory, at kT/h over the highest in free energy of the top and the two sides, with no tunnelling, diffusion or count of equivalent paths. Where two fragments meet, a constant is per site, and is to be multiplied by both coverages. The adsorbate's atoms vibrate harmonically on a rigid slab, with imaginary modes and those under 50 cm⁻¹ raised to that, which understates the entropy of what is loosely bound.", "°C": [200, 300, 400], "forward": {"rev-vdW-DF2_zero_point_change_to_the_top_eV": -0.07, "rev-vdW-DF2_prefactor_over_the_top_at_300_°C_per_s": "1.6e+13", "log10_rate_constant_per_s": {"rev-vdW-DF2": [10.5, 11.1, 11.5], "r²SCAN+rVV10": [10.0, 10.6, 11.1], "optB88-vdW": [10.8, 11.3, 11.7], "RPBE": [10.7, 11.2, 11.6], "range": [0.8, 0.7, 0.6], "range_without_RPBE": [0.8, 0.7, 0.6]}}, "backward": {"rev-vdW-DF2_zero_point_change_to_the_top_eV": -0.04, "rev-vdW-DF2_prefactor_over_the_top_at_300_°C_per_s": "8.7e+12", "log10_rate_constant_per_s": {"rev-vdW-DF2": [8.5, 9.3, 9.9], "r²SCAN+rVV10": [8.2, 9.1, 9.7], "optB88-vdW": [8.4, 9.2, 9.8], "RPBE": [8.0, 8.9, 9.5], "range": [0.5, 0.4, 0.4], "range_without_RPBE": [0.3, 0.2, 0.2]}}, "from_the_gas": {"about": "Of an ideal gas that is trapped at every collision, and then either leaves or takes this step, on 15 sites a nm².", "collisions_per_site_and_s_at_10_Pa": [8200.0, 7500.0, 6900.0], "log10_chance_per_collision": {"rev-vdW-DF2": [0.0, 0.0, 0.0], "r²SCAN+rVV10": [0.0, 0.0, 0.0], "optB88-vdW": [0.0, 0.0, 0.0], "RPBE": [0.0, -0.1, -0.3], "range": [0.0, 0.1, 0.3], "range_without_RPBE": [0.0, 0.0, 0.0]}}}, "in_rev-vdW-DF2": {"apart": {"cyclo[CH(SiH3)CHCHCHCH]*": "Si to 2 Sc; H to 1 Sc (×2); C to 1 Sc (×2)", "H*": "H to 2 Sc", "cyclo[CH(SiH2)CHCHCHCH]*": "Si to 2 Sc; H to 1 Sc; C to 1 Sc (×2)"}, "along_the_path": {"before": {"eV_against_the_top_on_the_structures_mesh": -0.32, "parting_Si1–H4_Å": 1.71, "bonded": "Si to 2 Sc; H to 1 Sc (×2); C to 1 Sc (×2)"}, "top": {"eV_against_the_top_on_the_structures_mesh": 0.0, "parting_Si1–H4_Å": 2.65, "bonded": "Si to 2 Sc; H to 1 Sc (×2); C to 1 Sc (×2)"}, "after": {"eV_against_the_top_on_the_structures_mesh": -0.34, "parting_Si1–H4_Å": 3.62, "bonded": "Si to 2 Sc; H to 1 Sc; H to 2 Sc; C to 1 Sc (×2)"}}, "at_the_top": {"bonds_to_the_slab_Å": {"Si1–Sc(s)": [2.73, 2.88], "H2–Sc(s)": [2.08], "H4–Sc(s)": [1.95], "C9–Sc(s)": [2.68], "C11–Sc(s)": [2.61]}, "own_bonds_Å": {"Si1–H2": 1.6, "Si1–H3": 1.51, "Si1–C5": 1.99, "C5–C7": 1.48, "C7–C9": 1.38, "C9–C11": 1.46, "C5–C13": 1.48, "C11–C13": 1.38}, "bader_charge_e": -1.33, "bader_charges_e": {"Si1": 1.41, "C5": -0.51, "C7": -0.08, "C9": -0.16, "C11": -0.17, "C13": -0.09}, "work_function_eV": {"clean": 2.93, "with_it": 3.37}, "d_band_centre_of_the_bonded_atoms_when_clean_eV": 1.38, "largest_move_of_a_slab_atom_Å": 0.13, "wavenumbers_cm-1": "427i 67 70 108 127 147 198 232 245 355 441 503 564 596 694 697 740 782 807 809 856 871 875 948 979 1007 1050 1085 1105 1182 1184 1258 1352 1420 1478 1635 2026 2899 3017 3035 3112 3116", "structure_Å": "Si1 0.00 0.00 2.24; H2 -1.16 -1.09 2.14; H3 -0.61 0.70 3.44; H4 1.69 1.99 1.81; C5 1.32 -1.22 3.09; H6 1.09 -0.94 4.14; C7 1.14 -2.68 2.89; H8 0.20 -3.20 3.08; C9 2.33 -3.25 2.53; H10 2.54 -4.33 2.43; C11 3.35 -2.21 2.48; H12 4.42 -2.40 2.34; C13 2.76 -1.01 2.80; H14 3.26 -0.04 2.90; Sc(s) -1.47 -1.22 0.09; Sc(s) 0.96 1.41 0.11; Sc(s) 1.42 -3.92 0.10; Sc(s) 3.86 -1.33 0.08"}}, "run_times": ["a search for a fragment's poses with the learned potential PET-MAD (78 atoms): 862 s on 16 vCPUs (Intel Xeon).", "a search for a step's saddles with the learned potential PET-MAD (78 atoms): 1,262 s on 16 vCPUs (Intel Xeon).", "rev-vdW-DF2 search for a saddle and its ends in our DFT code, with the learned potential PET-MAD choosing the steps, 2 runs (78 atoms): 364 to 3,933 s each on 16 vCPUs (AMD EPYC, Intel Xeon).", "rev-vdW-DF2 relaxation of a slab in our DFT code (64 atoms): 66 s on 16 vCPUs (Intel Xeon).", "rev-vdW-DF2 single point on a slab in our DFT code, with a search for lower electronic states, 3 runs (64 to 78 atoms): 26 to 313 s each on 16 vCPUs (AMD EPYC, Intel Xeon).", "r²SCAN+rVV10 single point on a slab in our DFT code, with a search for lower electronic states, 2 runs (64 to 78 atoms): 99 to 188 s each on 16 vCPUs (AMD EPYC, Intel Xeon).", "optB88-vdW single point on a slab in our DFT code, with a search for lower electronic states, 2 runs (64 to 78 atoms): 34 to 44 s each on 16 vCPUs (AMD EPYC).", "RPBE single point on a slab in our DFT code, with a search for lower electronic states, 2 runs (64 to 78 atoms): 48 to 95 s each on 16 vCPUs (Intel Xeon).", "searches for saddles and their ends with a learned potential, and not DFT (78 atoms): 22 s on one shared H100.", "rev-vdW-DF2 force constants of an adsorbate by finite differences in our DFT code, 3 runs (78 atoms): 275 to 766 s each on 16 vCPUs (AMD EPYC, Intel Xeon)."]}